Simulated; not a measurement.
{"formula": "SrScP", "space_group": "P4/nmm", "property": "Bader charges", "method": {"name": "r²SCAN+rVV10, with Bader's analysis of the density", "program": "our DFT code", "known_error": "In our tests on over 100 crystals, our DFT code's and VASP's mean charges of an element differed by 0.01 e in the median, and by about 0.3 e at most, in perchlorates, where our DFT code's match a calculation with all the electrons."}, "notes": ["A Bader charge is not an oxidation state: in a salt it's usually smaller, and in an alloy it also counts how the atoms share the space.", "Our own script averages the atoms' charges, and gives any maximum of the density on a bond between two like atoms of a non-metal or metalloid to those atoms.", "Electrons between the atoms, as in an electride, count as an atom's unless the density has a maximum there."], "caution": "The crystal's structure or ground state is in some doubt; see the notes after the results.", "structure": {"origin_choice": 2, "cell": {"a": 4.198, "c": 9.656}, "sites": [["Sr", "2c", 0.25, 0.25, 0.3145], ["Sc", "2a", 0.75, 0.25, 0], ["P", "2c", 0.25, 0.25, 0.8304]], "relaxed_in": "r²SCAN+rVV10", "starting_structure": "a calculated one from the Alexandria database"}, "values": {"mean_charges_e": {"Sr": 1.03, "Sc": 1.31, "P": -2.34}, "mean_basin_volumes_Å3": {"Sr": 33.3, "Sc": 12.8, "P": 38.9}}, "ground_state": {"method": "r²SCAN+rVV10", "program": "our DFT code", "energy_above_hull_meV_per_atom": 104, "magnetic_order": "antiferromagnetic", "kind_of_order_is_decided_in_this_method": false}, "notes_on_the_results": {"notes": ["The remaining notes are on the crystal's structure and ground state.", "The magnetic order is undecided, since the lowest states are too close to rank with confidence. DFT often gives a metal weak moments that the real one lacks, so this one's may not be real."]}, "run_times": {"this_property": ["Our DFT code, r²SCAN+rVV10 single point with Bader charges (12 atoms, 288 k-points, spin-polarised): 29 s on 16 vCPUs (AMD EPYC)."]}}